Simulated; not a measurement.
{"formula": "NbP", "space_group": "I4_1md", "property": "dilute substitutional solute", "of": {"solute": "Ca"}, "method": {"name": "r²SCAN supercell, relaxed in a fixed cell and corrected for its strain", "program": "dft", "known_error": "In pure non-magnetic metals, plain r²SCAN missed 22 measured heats of solution by 0.13 eV on average and up to 0.5, 32 changes of volume by 0.6 Å³ and up to 3.8, with transition metals' the worst, and 18 bindings with a vacancy by 0.07 eV and up to 0.2, and all three heats at saturation were 0.3 to 0.7 eV too high; no compound was checked."}, "notes": ["One atom of Ca took the place of one of Nb or P in a supercell of 48 atoms that repeats every 9.4 Å, and the atoms were relaxed in the fixed cell. Each of two unlike sites was calculated.", "No site between the atoms was calculated. Each relaxation kept its starting symmetry, so a lower form with less would have been missed. Zero-point motion and the entropy of vibrations are left out."], "caution": "Some of these results are doubtful; see the notes after them.", "values": {"replaces": "Nb", "heat_of_solution_from_its_element_eV": 0.5, "chemical_potential_of_the_replaced_atom_for_that_heat_from_its_element_eV": -2.11, "heat_of_solution_at_saturation_eV": 2.97, "change_of_volume_Å3_per_solute_atom": 11.1}, "structure": {"cell": {"a": 3.34, "c": 11.449}, "sites": [["Nb", "4a", 0, 0, 0], ["P", "4a", 0, 0, 0.4171]], "relaxed_in": "r²SCAN", "starting_structure": "a calculated one from the Materials Project"}, "ground_state": {"method": "r²SCAN", "program": "dft", "energy_above_hull_meV_per_atom": 0, "magnetic_order": "none"}, "notes_on_the_results": {"notes": ["Its heat of solution on Nb is 0.50 eV, counted from fcc Ca (space group Fm-3m). That is for the growth of the host that favours the solute most, with a chemical potential, counted from the element at 0 K, of −2.11 eV for Nb, in equilibrium with solid NbP₂ from the Materials Project. It would be 5.04 eV on P, in the growth that favours each. At saturation the heat on Nb is 2.97 eV, with chemical potentials, counted from the elements at 0 K, of −1.70 eV for Ca and −1.34 eV for Nb, in equilibrium with solid CaP from the Materials Project. The higher that is, the less dissolves.", "Relaxing moves the nearest atoms: 6 P by 0.11 Å outwards on average. By the cell's stress and the host's bulk modulus, each atom of Ca would swell the crystal by 11.1 Å³, or 70% of a mean atom's volume. For the fixed cell's strain, 0.06 eV has been taken off its energy there. For so large a misfit, larger cells changed the heats by up to 0.2 eV in our tests. The Ca has next to no moment.", "The whole cell has a net moment of 1.5 μB. The heat is that of this magnetic state, though a real metal may screen such moments, and the functional may overstate them.", "Only the neutral solute was calculated. The host's bands only touch or overlap slightly, so the real crystal may have a gap, and a charged solute may then cost less.", "The remaining notes are on the crystal's structure and ground state.", "The ground state's bands, in r²SCAN, touch or overlap only slightly, and that functional can close a real gap."]}, "run_times": {"this_property": ["Choice of a supercell: 3 s on 16 vCPUs (AMD EPYC).", "r²SCAN single point, 7 runs: from 11 s (4 atoms, 2,304 k-points) to 5.2 min (48 atoms, 192 k-points, spin-polarised) on 16 vCPUs (AMD EPYC), summing to 9.7 min.", "r²SCAN relaxation in a fixed cell, 5 runs (48 atoms, 3×3×3 k-mesh): from 31 s (4 steps) to 2.1 min (spin-polarised, 4 steps) on 16 vCPUs (AMD EPYC), summing to 4.7 min.", "Together these used 3.9 vCPU-hours.", "Its runs, timed or not, include those on the perfect crystal, but not any shared ones behind its elements' energies and its competing phases."]}}